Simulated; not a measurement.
{"formula": "BiP", "space_group": "C2/m", "property": "orbital make-up of the electronic states", "method": {"name": "r²SCAN+rVV10, with Löwdin's projections of the states", "program": "our DFT code", "known_error": "In our tests on 61 crystals, our DFT code and VASP agreed within 0.05 eV on a centre and 1 point on a share nine times in ten, but another choice of orbitals often changes a share by 10 to 60% of itself, and typically moves a centre by 0.1 eV, or by 0.3 for an early metal's d and 0.7 for a metal's p."}, "notes": ["Our DFT code projects the states on free atoms' orbitals, made orthogonal by Löwdin's method, and our own script averages over energy, so counts and shares are approximate.", "A shell's centre is the mean energy of the middle 80% of its filled states, over all its element's atoms, and its marks are the means around their 10% and 90% points. Its count includes its share of the bonds, so a formally empty shell has one too.", "Energies are from the Fermi level, and states are counted down to −17 eV. A shell may have gaps between its marks, so its centre is a mean and needn't be a level. Weight in a distant band can pull a mark far out, and the centre too.", "Densities of states are of both spins, and are converged to about 5%, except beside narrow peaks and in dips. Those at the Fermi level are averaged over about 0.1 eV, so beside a steep edge they take in its tail.", "The rest of the states lies in shells that aren't named, such as most elements' outer s, or in no orbital, as between the atoms.", "These states are calculated without spin–orbit coupling, which would split Bi 6p."], "caution": "The crystal's structure or ground state is in some doubt; see the notes after the results.", "structure": {"cell": {"a": 11.712, "b": 3.246, "c": 6.467, "beta": 109.99}, "sites": [["Bi", "4i", 0.0116, 0, 0.2526], ["P", "4i", 0.232, 0, 0.8769]], "relaxed_in": "r²SCAN+rVV10", "starting_structure": "a calculated one from the Alexandria database"}, "values": {"filled_shells": {"Bi 6s": {"electrons_per_atom": 1.9, "centre_eV": -10.81, "lower_mark_eV": -12.7, "upper_mark_eV": -6.1}, "Bi 6p": {"electrons_per_atom": 3.0, "centre_eV": -2.76, "lower_mark_eV": -7.7, "upper_mark_eV": -0.7}, "P 3p": {"electrons_per_atom": 3.4, "centre_eV": -3.98, "lower_mark_eV": -10.1, "upper_mark_eV": -1.3}}, "states_at_the_fermi_level_per_eV_per_atom": 0.22, "mean_states_per_eV_per_atom_in_ranges_from_the_fermi_level": {"−1.5 to 0 eV": 0.46, "−0.3 to 0 eV": 0.27, "0 to 0.3 eV": 0.21, "0 to 1.5 eV": 0.27}, "shares_at_the_fermi_level_percent": {"Bi 6p": 77, "P 3p": 12, "Bi 6s": 6, "the rest": 6}, "states_at_the_fermi_level_per_eV_per_atom_of_its_element": {"Bi 6s": 0.025, "Bi 6p": 0.33, "P 3p": 0.052}}, "ground_state": {"method": "r²SCAN+rVV10", "program": "our DFT code", "energy_above_hull_meV_per_atom": 80, "magnetic_order": "none"}, "notes_on_the_results": {"notes": ["Within 1.5 eV of the Fermi level the density of states, per eV and atom and averaged over about 0.1 eV, is highest (0.64) at the lower end of that range. Within 1.5 eV of the Fermi level it is lowest (0.20) at +0.60 eV.", "The remaining notes are on the crystal's structure and ground state.", "Another structure of this formula, one built by analogy with a form of BiSb, in space group R3m, lies 18 meV per atom below the crystal.", "Spin–orbit coupling takes the ground state's density of states at the Fermi level from 0.22 to 0.28 per eV per atom."]}, "run_times": {"this_property": ["Our DFT code, r²SCAN+rVV10 single point with density of states (4 atoms, 726 k-points, 4,851-point k-mesh for the density of states): 38 s on 16 vCPUs (Intel Xeon)."]}}